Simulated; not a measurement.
{"material": "amorphous As₃₈Si₁₄Se₃₇Te₁₁", "family": "chalcogenide glasses", "design": {"Ge": 0, "As": 38, "Sb": 0, "Si": 14, "Ga": 0, "chalcogens": {"Se": 77, "Te": 23}}, "nominal_atomic_percent": {"As": 38, "Si": 14, "Se": 36.96, "Te": 11.04}, "method": "A learned potential (a NEP fitted to r²SCAN-D3) cooled 16 melts of about 400 atoms from 1400 K at 0.5 K/ps in LAMMPS. The melts were cooled under 0.1 GPa, which was then released. The densities and neighbours are the potential's, at 300 K, over the 16 that stayed amorphous. The mean coordination counts an atom's neighbours, which lie within 1.18 times the sum of the covalent radii. The neighbours are counted in the same way. The rest are means over small cells, which the potential quenched faster. r²SCAN-D3 in the DFT code relaxed the atoms without spin, in a cell whose volume the potential had set, and HSE06 was run on the result. A gap lies between a cell's highest filled and lowest empty levels at Γ. The gap without tail states leaves about four orbitals per hundred atoms out of each band. The formation energy is from the elements' crystals, with no correction. The quench is many orders of magnitude faster than any real melt's, and the glass has no hydrogen or pores, so a deposited film may be denser or lighter. This composition may crystallise or unmix when it is really melted. In tests r²SCAN-D3 lowered the potential's resting cells by 20 to 75 meV/atom, so the potential's structures are approximate.", "check_against_measurements": {"summary": "This method's density was compared with 44 bulk chalcogenide glasses. It was 5% low on average and 12% low at worst, and a change between any two was off by 4.4% (root mean square). Between like glasses of one series it did no better than keeping the volume of an atom constant. The error follows the composition, for a reason that is unchecked. Ge–As–Se glasses with at most 25% Ge and at least 60% Se were 6 to 10% too light and GeS₂ 12%, while selenides with 33 to 40% Ge were within 2%, glasses with Ga within about 3%, and tellurides 0 to 5% too light. The number density is the same quantity over the known mean mass, so it has the same errors. No deposited film was compared, and nor was any gap, formation energy or coordination number.", "properties": {"density": {"bar": "met", "least_change_taken_as_resolved": "13%"}, "number density": {"bar": "met", "least_change_taken_as_resolved": "13%"}}}, "density_g_per_cm3": {"mean": 3.991, "standard_error": 0.01}, "atoms_per_nm3": {"mean": 31.758, "standard_error": 0.082}, "mean_coordination": {"mean": 2.678, "standard_error": 0.002}, "formation_energy_ev_per_atom": {"mean": -0.093, "standard_error": 0.004}, "r2scan_gap_ev": {"mean": 0.809, "standard_error": 0.126}, "r2scan_gap_without_tail_states_ev": {"mean": 1.678, "standard_error": 0.044}, "hse06_gap_ev": {"mean": 1.183, "standard_error": 0.142}, "hse06_gap_without_tail_states_ev": {"mean": 2.138, "standard_error": 0.05}, "each_glass_density_g_per_cm3": [3.93, 4.024, 4.032, 3.945, 3.983, 4.007, 3.953, 4.032, 3.984, 4.02, 3.919, 3.945, 3.98, 4.048, 4.03, 4.02], "neighbours": {"As": {"As": {"number": 1.779, "distance_angstrom": 2.507}, "Si": {"number": 0.125, "distance_angstrom": 2.405}, "Se": {"number": 0.667, "distance_angstrom": 2.436}, "Te": {"number": 0.453, "distance_angstrom": 2.653}}, "Si": {"As": {"number": 0.338, "distance_angstrom": 2.405}, "Si": {"number": 0.002, "distance_angstrom": 2.253}, "Se": {"number": 3.44, "distance_angstrom": 2.295}, "Te": {"number": 0.22, "distance_angstrom": 2.53}}, "Se": {"As": {"number": 0.685, "distance_angstrom": 2.436}, "Si": {"number": 1.303, "distance_angstrom": 2.295}, "Se": {"number": 0.003, "distance_angstrom": 2.42}, "Te": {"number": 0.01, "distance_angstrom": 2.661}}, "Te": {"As": {"number": 1.561, "distance_angstrom": 2.653}, "Si": {"number": 0.279, "distance_angstrom": 2.53}, "Se": {"number": 0.034, "distance_angstrom": 2.661}, "Te": {"number": 0.207, "distance_angstrom": 2.828}}}, "small_cells": {"asked": 6, "relaxed": 6, "with_hse06": 6, "whose_relaxation_ended_early": 0, "with_crystalline_order": 0}, "run_times": ["a learned potential's quench at 0.5 K/ps in LAMMPS, 4 melts to a run, 4 runs (400 atoms): 4,785 to 5,767 s each on 4 vCPUs (AMD EPYC).", "a learned potential's quench of 6 small cells in LAMMPS (79 atoms): 261 s on 4 vCPUs (AMD EPYC).", "r²SCAN-D3 relaxation, 6 runs (78 to 80 atoms): 95 to 400 s each on 16 vCPUs (AMD EPYC, Intel Xeon).", "r²SCAN-D3 single point, 6 runs (78 to 80 atoms): 10 to 20 s each on 16 vCPUs (AMD EPYC, Intel Xeon).", "HSE06 single point, 6 runs (78 to 80 atoms): 26 to 78 s each on 16 vCPUs (AMD EPYC, Intel Xeon)."]}